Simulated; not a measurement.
{"formula": "SrTb2O4", "space_group": "Pnma", "property": "effective masses", "method": {"name": "r²SCAN without spin–orbit coupling or phonons, as the bare bands' conductivity masses, averaged over each edge's carriers at 300 K", "program": "Our DFT code and BoltzTraP2 26.3.1"}, "notes": ["A carrier's mass is the harmonic mean over directions.", "The distance to the next band is the least at one k-point, among the states within 0.1 eV of the edge.", "Real 4f levels, which are left out, can lie within the gap, and then take the place of a band edge.", "The remaining notes are on the crystal's structure and ground state.", "Tb is calculated as trivalent, with its 4f electrons held in the core, so their moment and levels are left out. Its PAW file is pslibrary's, regenerated with an added f projector that was set by agreement with VASP.", "Tb's filled 4f level can really lie above the anions' bands, and narrow the gap greatly.", "The gap in r²SCAN is usually too narrow, unless a real 4f level lies inside it."], "caution": "Some of these results are doubtful; see the notes after them.", "values": {"electron_mass_mₑ": 0.8, "electron_masses_by_direction_mₑ": {"along b": 0.57, "along c": 0.82, "along a": 1.3}, "electron_density_of_states_mass_mₑ": 0.83, "effective_density_of_conduction_states_at_300_K_per_cm3": 1.9e+19, "conduction_bottom_at": "Γ", "distance_to_the_next_conduction_band_eV": 0.36, "hole_mass_mₑ": 3.2, "hole_masses_by_direction_mₑ": {"along c": 2.9, "along a": 3.1, "along b": 3.9}, "hole_density_of_states_mass_mₑ": 3.1, "effective_density_of_valence_states_at_300_K_per_cm3": 1.3e+20, "valence_top_at": "Γ", "distance_to_the_next_valence_band_eV": 0.0}, "structure": {"cell": {"a": 10.082, "b": 3.433, "c": 11.969}, "sites": [["Sr", "4c", 0.2486, 0.25, 0.1494], ["Tb", "4c", 0.0799, 0.25, 0.3885], ["Tb", "4c", 0.0756, 0.25, 0.8885], ["O", "4c", 0.0734, 0.25, 0.5784], ["O", "4c", 0.287, 0.25, 0.8229], ["O", "4c", 0.3722, 0.25, 0.5191], ["O", "4c", 0.4878, 0.25, 0.2837]], "relaxed_in": "r²SCAN", "starting_structure": "a measured one from the Crystallography Open Database"}, "ground_state": {"method": "r²SCAN", "program": "our DFT code", "energy_above_hull_meV_per_atom": 0, "magnetic_order_without_4f_moments": "none"}, "notes_on_the_results": {"on_the_method": {"known_error": "We have no test on bands as narrow as its holes', whose masses depend strongly on the functional, and whose real carriers often hop as small polarons."}}, "run_times": {"this_property": ["Our DFT code, r²SCAN single point with band energies, 6 runs (28 atoms, 24 k-points): from 13 s (bands at 36 k-points) to 64 s (bands at 320 k-points) on 16 vCPUs (AMD EPYC), summing to 3.4 min.", "BoltzTraP2, band interpolation and Boltzmann transport (28 atoms, 10 bands, 411 irreducible k-points): 12 s on 4 vCPUs (AMD EPYC).", "Together these used 55 vCPU-minutes."]}}